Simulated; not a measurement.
{"formula": "La2IrSi", "space_group": "Amm2", "property": "electric field gradients and quadrupole couplings", "method": {"name": "r²SCAN", "program": "dft", "known_error": "These runs use's own PAW data, which differ from the ground state's."}, "notes": ["The gradients are for atoms at rest. Vzz is the tensor's principal value of largest size. A coupling is the size of eQVzz/h, for the isotope's tabulated quadrupole moment Q (Stone, IAEA, INDC(NDS)-0833, 2021). A site's number counts its element's sites in the structure's order.", "Spin–orbit coupling is left out, which can move the gradients at and beside Ir. In our tests it moved some heavy elements' by next to nothing, and Bi's in Bi₂Se₃ by over half."], "caution": "Some of these results are doubtful; see the notes after them.", "values": {"sites": {"La1": {"Vzz_1e21_V_per_m2": 5.77, "asymmetry": 0.21, "isotope": "139La", "quadrupole_coupling_size_MHz": 28.7, "highest_NQR_line_MHz": 6.13}, "La2": {"Vzz_1e21_V_per_m2": -10.6, "asymmetry": 0.36, "isotope": "139La", "quadrupole_coupling_size_MHz": 53.0, "highest_NQR_line_MHz": 11.2}, "Ir": {"Vzz_1e21_V_per_m2": -30.0, "asymmetry": 0.22, "Vzz_axis": "along a", "isotope": "191Ir", "quadrupole_coupling_size_MHz": 592, "highest_NQR_line_MHz": 298}, "Si": {"Vzz_1e21_V_per_m2": -0.65, "asymmetry": 0.09}}}, "structure": {"cell": {"a": 4.295, "b": 4.477, "c": 10.521}, "sites": [["La", "2a", 0, 0, 0], ["La", "2b", 0.5, 0, 0.2864], ["Ir", "2a", 0, 0, 0.7077], ["Si", "2b", 0.5, 0, 0.5885]], "relaxed_in": "r²SCAN", "starting_structure": "a calculated one from the Alexandria database"}, "ground_state": {"method": "r²SCAN", "program": "dft", "energy_above_hull_meV_per_atom": 66, "magnetic_order": "none"}, "notes_on_the_results": {"notes": ["By Löwdin's projections in the DFT code, Ir's d orbitals hold 8.09 electrons, and dxy + dx²−y² − (dxz + dyz)/2 − dz² is +0.11, with z along the axis of Vzz. These counts move charge from anions to cations, so they compare only between sites with like neighbours, and to about 0.03 electron. A positive imbalance makes Vzz more positive, but uneven p orbitals, which aren't counted, often outweigh it.", "The gradient at Ir is less sure than the known error says.", "At La1, La2 and Si, a coarser mesh of k-points may change the gradient by up to a quarter, or by 0.04 × 10²¹ V/m² where it is small."]}, "run_times": {"this_property": ["r²SCAN single point with electric field gradients (4 atoms, 9,750 k-points): 83 s on 16 vCPUs (Intel Xeon).", "r²SCAN single point with electric field gradients on a coarser k-mesh as a check (4 atoms, 3,840 k-points): 80 s on 4 vCPUs (Intel Xeon).", "r²SCAN single point (4 atoms, 2,048 k-points): 73 s on 4 vCPUs (Intel Xeon).", "Together these used 32 vCPU-minutes."]}}